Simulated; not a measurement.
{"material": "amorphous Sn₇₉Al₂₁ oxide", "nominal_atomic_percent": {"Al": 7.25, "O": 65.46, "Sn": 27.29}, "how_its_cells_were_made": "The learned potential PET-MAD-S 1.6 cooled 6 melts of about 100 atoms (starting temperature 3200 to 3700 K) at 71 to 81 K/ps, with its pressure corrected to DFT's, to 45% of their starting temperature, and then to 300 K in a few ps. VASP, in r²SCAN+rVV10 without spin, then relaxed each glass's atoms and volume at 0 K. Springs kept the hot anions from pairing. So fast a quench leaves more disorder than a real glass has, and the composition may really crystallise or unmix.", "cell": "Number 5 of 6. One cell's values scatter about the glass's.", "atoms_in_the_cell": {"Al": 8, "O": 66, "Sn": 27}, "structure": {"method": "A learned potential's quench, last relaxed in r²SCAN+rVV10 by our DFT code.", "cubic_cell_side_angstrom": 10.794, "positions_angstrom": {"Al": [[2.49, 5.62, 3.84], [2.9, 0.69, 0.09], [7.23, 1.27, 9.93], [5.14, 8.21, 6.52], [6.76, 4.84, 9.15], [6.95, 7.54, 8.44], [3.83, 3.78, 10.49], [8.24, 10.15, 1.61]], "O": [[2.78, 2.41, 10.04], [8.3, 5.62, 5.43], [6.73, 10.6, 2.71], [2.65, 0.09, 9.06], [8.07, 6.0, 8.34], [7.91, 8.38, 1.99], [2.79, 4.49, 0.96], [5.55, 2.76, 2.31], [2.17, 0.84, 6.03], [5.89, 9.02, 7.99], [9.86, 5.76, 1.62], [1.94, 10.14, 0.93], [1.72, 3.51, 7.29], [4.6, 0.02, 0.51], [8.47, 8.5, 7.88], [0.22, 9.54, 9.09], [0.48, 2.06, 3.35], [4.86, 0.73, 6.78], [4.16, 5.02, 3.56], [3.52, 9.15, 6.9], [9.28, 0.3, 2.63], [5.61, 1.2, 9.11], [2.03, 5.96, 5.49], [0.37, 2.8, 0.77], [10.34, 3.76, 5.4], [5.65, 6.39, 8.92], [3.14, 1.7, 1.65], [2.43, 6.8, 7.97], [4.31, 3.48, 6.24], [4.8, 6.79, 0.51], [6.47, 3.98, 4.63], [8.53, 8.72, 4.73], [0.18, 1.47, 8.99], [2.24, 8.84, 4.72], [4.48, 6.44, 6.34], [6.8, 7.36, 6.56], [3.49, 10.37, 3.22], [5.36, 9.29, 5.12], [7.49, 2.79, 8.85], [6.82, 5.64, 1.98], [4.15, 8.82, 9.81], [2.02, 7.28, 10.73], [6.24, 4.38, 7.46], [2.56, 3.25, 4.22], [7.82, 2.32, 6.24], [5.6, 3.87, 10.47], [3.02, 7.03, 2.82], [3.47, 4.81, 9.08], [8.42, 0.49, 8.77], [9.89, 7.37, 10.2], [8.5, 3.37, 2.81], [6.06, 6.91, 4.13], [10.56, 6.74, 7.02], [7.3, 7.97, 10.23], [0.64, 8.0, 1.98], [4.84, 1.27, 4.32], [9.65, 9.82, 0.47], [10.04, 3.85, 8.39], [7.18, 10.41, 0.06], [10.49, 1.24, 6.5], [1.19, 4.98, 2.85], [7.98, 2.08, 0.6], [5.26, 8.55, 2.26], [0.7, 5.11, 9.96], [7.94, 4.96, 10.58], [0.45, 9.32, 6.59]], "Sn": [[5.01, 6.5, 2.45], [5.66, 8.93, 0.34], [8.33, 6.7, 0.86], [8.88, 7.48, 6.17], [1.05, 3.22, 9.29], [7.01, 3.76, 1.24], [9.73, 2.01, 1.94], [4.49, 10.38, 8.43], [9.2, 2.12, 7.8], [3.72, 10.54, 5.25], [4.96, 0.77, 2.34], [8.51, 3.71, 4.79], [5.96, 2.39, 7.32], [1.01, 0.07, 7.7], [0.65, 8.85, 0.11], [1.84, 3.09, 2.22], [1.69, 7.83, 6.4], [9.98, 5.84, 8.78], [3.73, 6.82, 9.6], [6.25, 5.61, 5.78], [2.27, 8.9, 2.73], [8.95, 9.48, 9.45], [0.97, 5.94, 1.09], [4.64, 3.21, 4.23], [1.0, 2.42, 5.39], [6.79, 8.8, 3.76], [3.11, 4.99, 7.04]]}}, "density": {"method": "The volume that VASP's r²SCAN+rVV10 gave after the learned potential's quench.", "known_error": "It was 4% from the measured density (root mean square) in 45 oxide glasses and dense films.", "g_per_cm3": 5.91}, "thermal_conductivity": {"method": "Calculated by the harmonic theory of Allen and Feldman, in r²SCAN+rVV10 without spin, by our plane-wave PAW DFT code. That relaxed the cell's atoms again at its volume, to 0.003 eV/Å, and found its force constants by perturbation theory, at 500 eV and Γ. They were interpolated to 4×4×4 wavevectors, with the long-ranged forces of the Born charges. A mode's diffusivity sums its couplings to the others by the heat flux, and we gave that sum's delta function a Gaussian's standard deviation of 1.2 meV, which is four spacings of the lower half of the modes. The modes have Bose–Einstein statistics, and the structure is frozen at every temperature. Anharmonicity, the long free paths of sound waves, any electrons' heat and a film's interfaces are left out.", "known_error": "It usually reads low, and it failed its check on films. For about 55 bulk oxide glasses at room temperature, it gave a median 0.8 of the measured value, and 0.65 to 1.1 for eight in ten. About a quarter of those were measured as diffusivities, which we multiplied by our own heat capacities. For 19 oxide and nitride films the median was 0.8 too, but that range was 0.5 to 1.6, and it predicted the changes between one laboratory's films no better than assuming none. In–Zn and In–Ga–Zn oxides read 0.45 to 0.75, and no oxide of Hf or Zr could be checked. Other temperatures are nearly unchecked, and the cold values can be much lower still, as Si₃N₄'s was at 100 K.", "at_300_k_w_per_m_k": 0.807, "along_x_y_and_z_at_300_k_w_per_m_k": [0.743, 0.857, 0.822], "by_temperature_w_per_m_k": {"100 K": 0.397, "150 K": 0.551, "200 K": 0.665, "250 K": 0.747, "300 K": 0.807, "400 K": 0.882, "500 K": 0.924, "600 K": 0.95}}, "dielectric_response": {"method": "Perturbation theory in r²SCAN+rVV10 by our DFT code, on a shifted 2×2×2 mesh, with the ions' part from the harmonic modes at Γ. One soft mode can dominate that part in a cell.", "known_error": "These weren't themselves checked against measurements. In 356 oxide cells both constants were a median 2% above those of a method in VASP, whose static constant erred by about 25% against measured oxides. That one was 1.6 to 1.8 times too high for five of nine films with much La or Zr, and only 0.4 to 0.6 of the four highest measured constants, those of Nb₂O₅, SrTa₂O₆, LaLuO₃ and a bismuth borate.", "electronic_dielectric_constant": 3.99, "static_dielectric_constant": 13.1, "mean_born_charges_e": {"Al": 2.97, "O": -2.03, "Sn": 4.08}}, "run_times": ["r²SCAN+rVV10 relaxation, perturbation theory with a field and Allen–Feldman sums in our DFT code (101 atoms): 826 s on 16 vCPUs (AMD EPYC)."]}